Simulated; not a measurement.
{"formula": "Nb2CoIrSn2", "space_group": "Pm", "property": "electric field gradients and quadrupole couplings", "method": {"name": "r²SCAN", "program": "dft", "known_error": "These runs use's own PAW data, which differ from the ground state's."}, "notes": ["The gradients are for atoms at rest. Vzz is the tensor's principal value of largest size. A coupling is the size of eQVzz/h, for the isotope's tabulated quadrupole moment Q (Stone, IAEA, INDC(NDS)-0833, 2021). A site's number counts its element's sites in the structure's order.", "Spin–orbit coupling is left out, which can move the gradients at and beside Ir and Sn. In our tests it moved some heavy elements' by next to nothing, and Bi's in Bi₂Se₃ by over half.", "The remaining notes are on the crystal's structure and ground state.", "r²SCAN puts the magnetic metals Cr, Fe and Co too low in energy beside many of their compounds, so one that has been made can seem unstable, most of all where that element is among its competing phases.", "In an intermetallic compound, boride, carbide or silicide of a transition metal, the gap in r²SCAN can be too wide as well as too narrow."], "caution": "Some of these results are doubtful; see the notes after them.", "structure": {"cell": {"a": 7.45, "b": 4.292, "c": 14.236, "beta": 99.85}, "sites": [["Nb", "1a", 0, 0, 0], ["Nb", "1a", 0.2431, 0, 0.7512], ["Nb", "1a", 0.4915, 0, 0.5023], ["Nb", "1a", 0.7454, 0, 0.2426], ["Nb", "1b", 0.0027, 0.5, 0.503], ["Nb", "1b", 0.2442, 0.5, 0.243], ["Nb", "1b", 0.499, 0.5, 0.0032], ["Nb", "1b", 0.7554, 0.5, 0.7545], ["Co", "1a", 0.1848, 0, 0.5648], ["Co", "1a", 0.6858, 0, 0.0622], ["Co", "1a", 0.939, 0, 0.8156], ["Co", "1b", 0.1853, 0.5, 0.0608], ["Ir", "1a", 0.4317, 0, 0.3089], ["Ir", "1b", 0.4359, 0.5, 0.815], ["Ir", "1b", 0.6857, 0.5, 0.5658], ["Ir", "1b", 0.9347, 0.5, 0.3092], ["Sn", "1a", 0.1228, 0, 0.3807], ["Sn", "1a", 0.3697, 0, 0.1172], ["Sn", "1a", 0.6352, 0, 0.8799], ["Sn", "1a", 0.8835, 0, 0.6308], ["Sn", "1b", 0.1163, 0.5, 0.8782], ["Sn", "1b", 0.3624, 0.5, 0.6245], ["Sn", "1b", 0.6225, 0.5, 0.3754], ["Sn", "1b", 0.8713, 0.5, 0.1167]], "relaxed_in": "r²SCAN", "starting_structure": "a calculated one from the Open Quantum Materials Database"}, "values": {"sites": {"Nb1": {"Vzz_1e21_V_per_m2": -0.35, "asymmetry": 0.4, "isotope": "93Nb", "quadrupole_coupling_size_MHz": 2.69, "highest_NQR_line_MHz": 0.442}, "Nb2": {"Vzz_1e21_V_per_m2": 1.75, "asymmetry": 0.59, "isotope": "93Nb", "quadrupole_coupling_size_MHz": 13.6, "highest_NQR_line_MHz": 2.2}, "Nb3": {"Vzz_1e21_V_per_m2": 1.43, "asymmetry": 0.04, "isotope": "93Nb", "quadrupole_coupling_size_MHz": 11.1, "highest_NQR_line_MHz": 1.84}, "Nb4": {"Vzz_1e21_V_per_m2": 1.32, "asymmetry": 0.14, "isotope": "93Nb", "quadrupole_coupling_size_MHz": 10.2, "highest_NQR_line_MHz": 1.7}, "Nb5": {"Vzz_1e21_V_per_m2": 1.63, "asymmetry": 0.64, "isotope": "93Nb", "quadrupole_coupling_size_MHz": 12.6, "highest_NQR_line_MHz": 2.03}, "Nb6": {"Vzz_1e21_V_per_m2": 1.62, "asymmetry": 0.09, "isotope": "93Nb", "quadrupole_coupling_size_MHz": 12.5, "highest_NQR_line_MHz": 2.08}, "Nb7": {"Vzz_1e21_V_per_m2": -1.69, "asymmetry": 0.33, "isotope": "93Nb", "quadrupole_coupling_size_MHz": 13.1, "highest_NQR_line_MHz": 2.16}, "Nb8": {"Vzz_1e21_V_per_m2": -1.56, "asymmetry": 0.92, "isotope": "93Nb", "quadrupole_coupling_size_MHz": 12.1, "highest_NQR_line_MHz": 1.87}, "Co1": {"Vzz_1e21_V_per_m2": 0.26, "asymmetry": 0.98, "isotope": "59Co", "quadrupole_coupling_size_MHz": 2.65, "highest_NQR_line_MHz": 0.509}, "Co2": {"Vzz_1e21_V_per_m2": -1.03, "asymmetry": 0.25, "isotope": "59Co", "quadrupole_coupling_size_MHz": 10.4, "highest_NQR_line_MHz": 2.22}, "Co3": {"Vzz_1e21_V_per_m2": 0.24, "asymmetry": 0.79, "isotope": "59Co", "quadrupole_coupling_size_MHz": 2.48, "highest_NQR_line_MHz": 0.496}, "Co4": {"Vzz_1e21_V_per_m2": -0.97, "asymmetry": 0.16, "isotope": "59Co", "quadrupole_coupling_size_MHz": 9.85, "highest_NQR_line_MHz": 2.1}, "Ir1": {"Vzz_1e21_V_per_m2": 2.39, "asymmetry": 0.56, "Vzz_axis": "along its bonds to Nb and Sn", "isotope": "191Ir", "quadrupole_coupling_size_MHz": 47.1, "highest_NQR_line_MHz": 24.7}, "Ir2": {"Vzz_1e21_V_per_m2": -1.74, "asymmetry": 0.32, "Vzz_axis": "at 37° to its shortest bond (to Nb)", "isotope": "191Ir", "quadrupole_coupling_size_MHz": 34.3, "highest_NQR_line_MHz": 17.4}, "Ir3": {"Vzz_1e21_V_per_m2": -1.38, "asymmetry": 0.44, "Vzz_axis": "at 49° to its shortest bond (to Nb)", "isotope": "191Ir", "quadrupole_coupling_size_MHz": 27.3, "highest_NQR_line_MHz": 14.1}, "Ir4": {"Vzz_1e21_V_per_m2": 2.09, "asymmetry": 0.59, "Vzz_axis": "along its bonds to Nb and Sn", "isotope": "191Ir", "quadrupole_coupling_size_MHz": 41.3, "highest_NQR_line_MHz": 21.8}, "Sn1": {"Vzz_1e21_V_per_m2": 0.23, "asymmetry": 0.26}, "Sn2": {"Vzz_1e21_V_per_m2": -0.74, "asymmetry": 0.95}, "Sn3": {"Vzz_1e21_V_per_m2": -2.06, "asymmetry": 0.5}, "Sn4": {"Vzz_1e21_V_per_m2": -0.83, "asymmetry": 0.91}, "Sn5": {"Vzz_1e21_V_per_m2": -1.63, "asymmetry": 0.88}, "Sn6": {"Vzz_1e21_V_per_m2": -0.9, "asymmetry": 0.78}, "Sn7": {"Vzz_1e21_V_per_m2": 0.84, "asymmetry": 0.25}, "Sn8": {"Vzz_1e21_V_per_m2": 1.71, "asymmetry": 0.29}}}, "ground_state": {"method": "r²SCAN", "program": "dft", "energy_above_hull_meV_per_atom": 20, "magnetic_order": "none"}, "notes_on_the_results": {"notes": ["By Löwdin's projections in the DFT code, Ir1's d orbitals hold 8.01 electrons, and dxy + dx²−y² − (dxz + dyz)/2 − dz² is +0.02, with z along the axis of Vzz; Ir2's d orbitals hold 8.00 electrons, and dxy + dx²−y² − (dxz + dyz)/2 − dz² is +0.01, with z along the axis of Vzz; Ir4's d orbitals hold 8.01 electrons, and dxy + dx²−y² − (dxz + dyz)/2 − dz² is +0.03, with z along the axis of Vzz. These counts move charge from anions to cations, so they compare only between sites with like neighbours, and to about 0.03 electron. A positive imbalance makes Vzz more positive, but uneven p orbitals, which aren't counted, often outweigh it.", "The gradient at Ir1, Ir2, Ir3 and Ir4 is less sure than the known error says.", "Where the asymmetry is near 1, Vzz's sign and axis say little."]}, "run_times": {"this_property": ["r²SCAN single point with electric field gradients (24 atoms, 100 k-points): 95 s on 4 vCPUs (Intel Xeon).", "r²SCAN single point (24 atoms, 100 k-points): 89 s on 16 vCPUs (AMD EPYC).", "Together these used 30 vCPU-minutes."]}}